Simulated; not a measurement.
{"material": "amorphous SiO₂/largely crystalline HfO₂ with an oxide layer of 50% Nb and 50% Tl", "family": "dipole layers between amorphous silica and largely crystalline hafnia", "design": {"dopant": "Nb", "codopant": "Tl", "share": 50}, "added_cations_1e14_per_cm2": {"Nb": 3.63, "Tl": 3.63}, "method": "Learned potentials made this structure. NEP89 quenched the two films, and PET-MAD relaxed them, and then, with every mass set to 25 u, melted the middle of the stack at 5000 K, held it at 3200 K for 4.5 ps, cooled it to 1400 K in 9 ps and then to 100 K, and relaxed it. r²SCAN at 500 eV (PAW, Γ point, dipole correction) then relaxed it for up to 12 steps, towards 0.12 eV/Å. Atoms tagged 0 stayed where the potentials put them, and those tagged 2 moved as one body. The undoped stacks' and crystalline oxides' values were calculated beforehand in the DFT code, with the same PAW files. A threshold shift is the vacuum step of a blank, which is the same stack with a layer of HfO₂, less this stack's.", "check_against_measurements": "This method missed its check: for six elements, differences between mean shifts were 0.32 V off, where 0.25 was allowed and predicting no change gives 0.44. That supports a large change's direction, and not its size. The other quantities are unchecked. No measured shift was compared for Nb. No measured shift was compared for Tl.", "limits": "There is no silicon channel, gate metal or fixed charge, and the layer was put at the interface by hand. The potentials have no explicit long-range electrostatics. PET-MAD's energies favour large dipoles more than r²SCAN's do, so it probably exaggerates differences between layers. The slab's free faces can set its gap. The melt's height is fixed by an assumed volume for each oxide, which the added thickness mostly repeats.", "note": "This is one small glass. Its step scatters from glass to glass by 0.6 to 1.2 V, depending on the layer, so only the mean of many is a prediction. A state's shares are as the DFT code divides it among the atoms, and another division would give other shares.", "zero_of_the_shifts": "The blank only adds HfO₂ to HfO₂, which should shift nothing, yet its vacuum step lies 0.26 ± 0.05 V from that of the stack with no layer, for an unknown cause. So the zero of these shifts is unsure by about that much, and those from the blank were mostly more negative than the measured ones.", "threshold_shift_of_all_cells_V": {"mean": -0.577, "standard_error": 0.077, "cells": 125, "mean_from_the_stack_with_no_layer": -0.313}, "r2SCAN": {"vacuum_step_hafnia_less_silica_eV": -2.095, "slab_gap_eV": 3.761, "highest_filled_state_shares": {"O": 0.92, "Si": 0.04, "Hf": 0.0, "Nb": 0.0, "Tl": 0.03}, "lowest_empty_state_shares": {"O": 0.34, "Si": 0.0, "Hf": 0.09, "Nb": 0.52, "Tl": 0.04}, "threshold_shift_V": 0.15, "largest_force_left_eV_per_angstrom": 0.078, "dopants": {"Nb": {"effective_coordination_number": 4.36, "oxygen_bond_angstrom": 1.899, "share_of_its_oxygens_on_Si": 0.22, "share_of_its_oxygens_on_Hf": 0.61}, "Tl": {"effective_coordination_number": 6.27, "oxygen_bond_angstrom": 2.894, "share_of_its_oxygens_on_Si": 0.36, "share_of_its_oxygens_on_Hf": 0.6}}, "Si_O_Si_bridges": 46, "oxygens_on_one_Si": 5, "O_O_bonds": 0}, "structure_from_the_learned_potentials": {"cell_angstrom": [10.5, 10.5, 29.0], "elements": "O O O O O Si Si O Si Si Si Si O O O O O O Si O O O Si O Si Si O Si Si O O O O O O Si O O O O Si O O O O Si Si Si O O O Si Si Si O O O O O O O Si O O O Si O O Si Si O O Hf Hf O Hf Hf O Hf O O O O O Hf O O O O Hf O O Hf Hf Hf Hf Hf O Hf O O Hf Hf O O O O O O O O Hf O O Hf O Hf O O O O O Hf O O Hf O O O O O Hf O O O O Hf O Hf O O O Hf O Nb Nb O Nb O Tl Tl O O O O O O O Nb Tl O O Tl O", "tags": "11100010101011010011110001001100010111001110101101010011110111000111000021212112221112111112212111112221211122222222222121111112212221112112122211111111111111111111", "positions_angstrom": [[7.271, 0.572, 9.689], [1.242, 7.613, 9.737], [9.721, 10.149, 13.423], [3.056, 2.138, 5.124], [9.836, 2.84, 7.417], [6.588, 8.017, 8.374], [8.365, 5.476, 11.616], [6.633, 6.939, 7.17], [2.68, 8.189, 9.155], [5.746, 5.693, 6.682], [5.839, 3.523, 11.12], [9.728, 3.36, 5.863], [9.453, 9.906, 10.436], [2.352, 2.784, 11.324], [7.892, 8.933, 8.219], [2.346, 0.248, 10.776], [4.562, 0.267, 6.292], [6.863, 2.815, 7.357], [6.505, 7.866, 11.497], [4.468, 4.351, 11.527], [10.26, 2.59, 14.61], [6.391, 7.497, 9.901], [1.737, 2.535, 5.958], [1.404, 1.349, 7.034], [3.181, 6.99, 6.537], [0.703, 6.047, 9.932], [0.522, 5.616, 8.366], [4.098, 9.515, 7.158], [9.504, 0.231, 11.875], [3.513, 9.453, 12.744], [2.936, 9.624, 8.31], [5.341, 8.984, 8.047], [10.031, 4.957, 5.988], [0.227, 1.3, 11.86], [1.696, 6.51, 6.136], [1.43, 1.564, 10.835], [3.596, 8.465, 10.451], [2.696, 6.996, 13.575], [3.284, 7.019, 8.172], [5.412, 4.876, 8.043], [3.666, 9.924, 11.176], [0.688, 1.846, 9.438], [6.093, 2.153, 11.949], [1.871, 3.975, 6.727], [7.148, 4.533, 11.019], [6.883, 3.196, 5.762], [2.11, 5.655, 14.329], [2.839, 4.271, 11.711], [3.531, 8.483, 6.036], [2.623, 4.461, 13.333], [0.426, 2.668, 5.002], [3.968, 7.989, 13.303], [5.512, 3.273, 8.157], [0.095, 1.511, 7.99], [9.746, 5.754, 10.705], [7.745, 6.93, 11.997], [1.9, 5.288, 10.806], [0.483, 5.53, 14.304], [6.562, 4.777, 5.633], [4.981, 0.271, 10.917], [8.109, 1.01, 12.072], [8.505, 10.198, 9.074], [9.449, 0.382, 7.892], [4.343, 6.039, 5.957], [8.344, 2.953, 5.155], [6.633, 0.586, 11.247], [5.514, 2.885, 9.674], [5.194, 7.408, 12.402], [0.892, 5.282, 6.828], [4.426, 1.811, 5.915], [4.299, 2.592, 7.338], [5.72, 2.302, 5.067], [7.478, 1.817, 23.568], [0.412, 2.998, 19.846], [2.225, 0.673, 23.987], [0.415, 8.024, 19.829], [3.978, 1.824, 23.567], [5.539, 7.049, 19.806], [9.325, 0.285, 18.608], [2.222, 5.927, 23.995], [0.475, 3.077, 21.989], [9.225, 8.366, 23.936], [5.802, 4.326, 20.279], [4.481, 8.347, 14.787], [4.048, 3.183, 19.857], [5.73, 0.673, 23.99], [7.464, 4.125, 18.329], [5.61, 9.861, 16.674], [3.21, 1.74, 18.787], [7.479, 2.831, 19.925], [9.187, 1.706, 20.117], [0.473, 5.602, 22.18], [3.973, 7.077, 23.565], [2.178, 0.04, 18.436], [9.226, 9.734, 22.458], [5.83, 5.628, 18.295], [7.473, 8.116, 19.846], [0.63, 1.432, 18.569], [9.261, 5.513, 18.47], [9.24, 6.914, 20.076], [9.223, 5.925, 23.998], [0.474, 1.82, 23.568], [5.727, 9.738, 22.462], [7.657, 1.611, 18.114], [5.725, 5.929, 23.994], [2.154, 9.477, 20.278], [5.95, 9.571, 20.334], [2.197, 3.852, 20.414], [7.478, 0.352, 22.17], [5.725, 3.115, 23.942], [9.226, 3.112, 23.95], [2.224, 9.74, 22.459], [2.222, 8.368, 23.931], [0.474, 8.328, 21.978], [7.476, 7.074, 23.567], [0.474, 0.355, 22.172], [9.225, 4.484, 22.475], [7.485, 3.074, 21.989], [5.721, 8.369, 23.937], [4.13, 9.653, 18.631], [3.976, 8.329, 21.979], [7.817, 2.712, 15.11], [2.099, 5.787, 17.981], [2.134, 6.778, 20.0], [0.382, 9.416, 18.314], [5.934, 0.233, 18.54], [0.277, 6.811, 18.03], [7.48, 8.324, 21.98], [3.974, 5.601, 22.182], [9.258, 9.473, 20.307], [3.979, 0.355, 22.174], [5.725, 4.489, 22.472], [2.227, 3.114, 23.942], [9.085, 4.909, 16.351], [9.239, 4.254, 20.216], [2.911, 7.676, 17.887], [0.473, 7.076, 23.564], [5.406, 1.931, 16.964], [3.774, 8.036, 19.887], [9.224, 0.668, 23.988], [2.631, 9.996, 16.541], [7.477, 5.601, 22.181], [2.222, 4.487, 22.471], [3.977, 3.077, 21.985], [4.193, 8.685, 16.642], [6.842, 3.03, 16.701], [8.72, 4.744, 13.033], [8.856, 0.871, 14.713], [9.451, 0.331, 16.363], [4.998, 0.97, 14.203], [7.35, 8.065, 15.636], [7.596, 6.708, 18.246], [3.862, 4.749, 18.468], [0.59, 4.321, 18.322], [2.446, 5.575, 15.929], [6.818, 9.426, 11.778], [5.89, 4.571, 16.449], [7.615, 9.53, 18.377], [9.568, 4.276, 14.666], [2.896, 2.648, 16.245], [5.714, 1.805, 19.868], [5.224, 7.148, 17.093], [0.522, 8.559, 15.782], [7.245, 0.128, 14.681]]}, "structure_after_r2SCAN": {"cell_angstrom": [10.5, 10.5, 29.0], "elements": "O O O O O Si Si O Si Si Si Si O O O O O O Si O O O Si O Si Si O Si Si O O O O O O Si O O O O Si O O O O Si Si Si O O O Si Si Si O O O O O O O Si O O O Si O O Si Si O O Hf Hf O Hf Hf O Hf O O O O O Hf O O O O Hf O O Hf Hf Hf Hf Hf O Hf O O Hf Hf O O O O O O O O Hf O O Hf O Hf O O O O O Hf O O Hf O O O O O Hf O O O O Hf O Hf O O O Hf O Nb Nb O Nb O Tl Tl O O O O O O O Nb Tl O O Tl O", "tags": "11100010101011010011110001001100010111001110101101010011110111000111000021212112221112111112212111112221211122222222222121111112212221112112122211111111111111111111", "positions_angstrom": [[7.35, 0.583, 9.688], [1.287, 7.621, 9.755], [9.878, 10.007, 13.307], [3.056, 2.138, 5.124], [9.836, 2.84, 7.417], [6.588, 8.017, 8.374], [8.453, 5.47, 11.567], [6.633, 6.939, 7.17], [2.712, 8.196, 9.156], [5.746, 5.693, 6.682], [5.946, 3.512, 11.074], [9.728, 3.36, 5.863], [9.521, 9.832, 10.373], [2.414, 2.79, 11.267], [7.892, 8.933, 8.219], [2.443, 0.27, 10.712], [4.562, 0.267, 6.292], [6.863, 2.815, 7.357], [6.594, 7.849, 11.456], [4.572, 4.34, 11.448], [10.554, 2.574, 14.446], [6.441, 7.464, 9.88], [1.737, 2.535, 5.958], [1.404, 1.349, 7.034], [3.181, 6.99, 6.537], [0.774, 6.048, 9.916], [0.522, 5.616, 8.366], [4.098, 9.515, 7.158], [9.619, 0.144, 11.8], [3.598, 9.462, 12.696], [2.936, 9.624, 8.31], [5.341, 8.984, 8.047], [10.031, 4.957, 5.988], [0.319, 1.242, 11.821], [1.696, 6.51, 6.136], [1.5, 1.563, 10.788], [3.67, 8.482, 10.418], [2.793, 7.016, 13.454], [3.284, 7.019, 8.172], [5.412, 4.876, 8.043], [3.752, 9.947, 11.133], [0.702, 1.855, 9.428], [6.252, 2.164, 11.922], [1.871, 3.975, 6.727], [7.241, 4.534, 10.954], [6.883, 3.196, 5.762], [2.271, 5.66, 14.21], [2.948, 4.265, 11.626], [3.531, 8.483, 6.036], [2.788, 4.452, 13.25], [0.426, 2.668, 5.002], [4.073, 7.985, 13.188], [5.512, 3.273, 8.157], [0.095, 1.511, 7.99], [9.834, 5.755, 10.688], [7.838, 6.923, 11.965], [2.0, 5.29, 10.747], [0.653, 5.533, 14.185], [6.562, 4.777, 5.633], [5.078, 0.289, 10.922], [8.243, 0.946, 12.052], [8.538, 10.174, 9.056], [9.449, 0.382, 7.892], [4.343, 6.039, 5.957], [8.344, 2.953, 5.155], [6.736, 0.585, 11.239], [5.574, 2.844, 9.659], [5.268, 7.366, 12.295], [0.892, 5.282, 6.828], [4.426, 1.811, 5.915], [4.299, 2.592, 7.338], [5.72, 2.302, 5.067], [7.827, 1.802, 23.348], [0.754, 2.986, 19.628], [2.574, 0.658, 23.767], [0.749, 8.017, 19.618], [4.327, 1.809, 23.347], [5.878, 7.044, 19.606], [9.666, 0.277, 18.395], [2.572, 5.912, 23.775], [0.824, 3.062, 21.769], [9.574, 8.352, 23.717], [6.14, 4.318, 20.073], [4.683, 8.292, 14.64], [4.385, 3.174, 19.636], [6.079, 0.658, 23.771], [7.765, 4.118, 18.142], [5.911, 9.858, 16.477], [3.53, 1.732, 18.599], [7.816, 2.813, 19.714], [9.527, 1.698, 19.9], [0.822, 5.587, 21.96], [4.322, 7.062, 23.345], [2.512, 0.024, 18.236], [9.575, 9.72, 22.238], [6.165, 5.617, 18.098], [7.813, 8.109, 19.626], [0.971, 1.422, 18.358], [9.591, 5.504, 18.28], [9.573, 6.908, 19.882], [9.572, 5.91, 23.778], [0.824, 1.805, 23.348], [6.076, 9.723, 22.242], [7.991, 1.607, 17.901], [6.074, 5.914, 23.774], [2.492, 9.461, 20.075], [6.298, 9.565, 20.118], [2.537, 3.862, 20.188], [7.827, 0.337, 21.95], [6.074, 3.1, 23.722], [9.575, 3.097, 23.73], [2.574, 9.726, 22.239], [2.571, 8.353, 23.711], [0.824, 8.313, 21.758], [7.825, 7.059, 23.347], [0.824, 0.34, 21.952], [9.574, 4.469, 22.256], [7.834, 3.06, 21.769], [6.071, 8.354, 23.717], [4.463, 9.643, 18.447], [4.325, 8.314, 21.759], [8.12, 2.708, 14.911], [2.417, 5.769, 17.83], [2.47, 6.759, 19.82], [0.721, 9.408, 18.105], [6.274, 0.224, 18.322], [0.609, 6.795, 17.849], [7.829, 8.309, 21.761], [4.323, 5.586, 21.962], [9.6, 9.464, 20.091], [4.328, 0.34, 21.955], [6.074, 4.474, 22.252], [2.576, 3.1, 23.722], [9.338, 4.833, 16.218], [9.579, 4.238, 20.005], [3.229, 7.673, 17.719], [0.823, 7.061, 23.344], [5.709, 1.954, 16.802], [4.109, 8.019, 19.689], [9.573, 0.653, 23.768], [2.952, 10.003, 16.35], [7.826, 5.586, 21.961], [2.572, 4.473, 22.251], [4.326, 3.062, 21.765], [4.502, 8.67, 16.484], [7.154, 3.032, 16.51], [8.841, 4.72, 12.957], [9.123, 0.855, 14.558], [9.791, 0.322, 16.183], [5.195, 0.906, 14.169], [7.654, 7.998, 15.373], [7.932, 6.701, 18.044], [4.204, 4.741, 18.254], [0.918, 4.298, 18.109], [2.686, 5.576, 15.781], [6.893, 9.406, 11.756], [6.224, 4.579, 16.244], [7.954, 9.52, 18.156], [9.787, 4.223, 14.521], [3.088, 2.674, 16.05], [6.05, 1.8, 19.651], [5.559, 7.153, 16.92], [0.834, 8.618, 15.513], [7.504, 0.158, 14.645]]}, "run_times": ["melt and quench of 2 cells with the learned potential PET-MAD, 64 runs (164 atoms): 2,164 to 11,485 s each on 4 vCPUs (AMD EPYC, Intel Xeon).", "r²SCAN relaxation, 126 runs (164 atoms): 118 to 1,470 s each on 16 vCPUs (AMD EPYC, Intel Xeon).", "HSE06 single point, 4 runs (164 atoms): 446 to 1,003 s each on 16 vCPUs (AMD EPYC, Intel Xeon)."]}